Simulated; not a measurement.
{"formula": "C12H10Cu3N36O2", "space_group": "P-1", "property": "band gap and magnetic moments under pressure", "method": {"name": "r²SCAN+rVV10, from cells of slightly less and more volume with the shape and atoms relaxed, at 0 K", "program": "dft", "known_error": "In our tests of r²SCAN on nine mostly stiff crystals without moments, the gap's dE/d ln V was on average 1.0 eV from the measured one and its dE/dP 7 meV per GPa, though a soft crystal's error per GPa can be many times that, and those tests say nothing of a magnet's slopes."}, "notes": ["Its molecules, chains or layers are only weakly bound to one another, so the modulus, and any slope per GPa, is rough.", "The remaining notes are on the crystal's structure and ground state.", "r²SCAN binds monovalent Cu in oxides too weakly against divalent Cu and the metal, by about 0.1 eV for each Cu atom in our test against measurement. So it makes Cu₂O unstable against CuO and Cu, though the real one is stable.", "Without a U, the gap in r²SCAN+rVV10 of a compound with moments on an open d shell can be several times too narrow.", "r²SCAN+rVV10 can choose the wrong magnetic order, or give one to a crystal that really has none."], "caution": "Some of these results are doubtful; see the notes after them.", "values": {"gap_slope_with_pressure_meV_per_GPa": null, "gap_slope_with_log_volume_eV": null, "least_direct_gap_slope_with_log_volume_eV": -0.59, "log_moment_slope_with_log_volume": -0.05, "hydrostatic_bulk_modulus_GPa": 33.4}, "structure": {"cell": {"a": 6.278, "b": 7.895, "c": 13.385, "alpha": 73, "beta": 83.78, "gamma": 75.66}, "sites": [["Cu", "1a", 0, 0, 0], ["Cu", "2i", 0.1261, 0.1296, 0.227], ["C", "2i", 0.0314, 0.3789, 0.3633], ["C", "2i", 0.2073, 0.0749, 0.4729], ["C", "2i", 0.3289, 0.7404, 0.2641], ["C", "2i", 0.34, 0.8117, 0.4304], ["C", "2i", 0.3641, 0.8232, 0.594], ["C", "2i", 0.3841, 0.8204, 0.7716], ["O", "2i", 0.1511, 0.2463, 0.9994], ["N", "2i", 0.0303, 0.3514, 0.2695], ["N", "2i", 0.0646, 0.4498, 0.6381], ["N", "2i", 0.0735, 0.4862, 0.7921], ["N", "2i", 0.1112, 0.2546, 0.4538], ["N", "2i", 0.1278, 0.3701, 0.7373], ["N", "2i", 0.1861, 0.861, 0.8172], ["N", "2i", 0.2016, 0.853, 0.1134], ["N", "2i", 0.2141, 0.8928, 0.2033], ["N", "2i", 0.2232, 0.9213, 0.8954], ["N", "2i", 0.2374, 0.9889, 0.3969], ["N", "2i", 0.2657, 0.9991, 0.5716], ["N", "2i", 0.3023, 0.686, 0.1199], ["N", "2i", 0.3844, 0.6115, 0.2143], ["N", "2i", 0.3859, 0.7046, 0.3646], ["N", "2i", 0.4066, 0.7215, 0.5269], ["N", "2i", 0.4327, 0.7396, 0.6915], ["N", "2i", 0.4311, 0.916, 0.8986], ["N", "2i", 0.4627, 0.1477, 0.1793], ["H", "2i", 0.1034, 0.3058, 0.5167], ["H", "2i", 0.1127, 0.3492, -0.0625], ["H", "2i", 0.31, 0.2074, 0.9956], ["H", "2i", 0.468, 0.5742, 0.3987], ["H", "2i", 0.4927, 0.3991, 0.2831]], "relaxed_in": "r²SCAN+rVV10", "starting_structure": "a measured one from the Crystallography Open Database"}, "ground_state": {"method": "r²SCAN+rVV10", "program": "dft", "energy_above_hull_meV_per_atom": 225, "band_gap_eV": 1.16, "magnetic_order": "ferrimagnetic", "kind_of_order_is_decided_in_this_method": false}, "notes_on_the_results": {"notes": ["With 2% less and more volume (steps of 0.02 in ln V), and the shape and atoms relaxed, in the same magnetic order, the pressure changes by +0.71 and −0.62 GPa, which is a bulk modulus of 33.4 GPa. Each 1% of volume changes a by 0.32%, b by 0.68% and c by 0.13%, and the angles too.", "The r²SCAN+rVV10 gap changes by +21 meV when squeezed and by −11 meV when stretched. Those make no single slope. The squeezed side alone gives a dE/d ln V of −1.03 eV and the stretched side −0.53, and neither counts as a result.", "The least direct gap changes by +13 meV when squeezed and by −10 meV when stretched, so its dE/d ln V is −0.59 eV and its dE/dP is 17.8 meV per GPa.", "The integral of the spin density's size, which is 0.05 μB per atom, changes by +0.10% when squeezed and by −0.11% when stretched, so d ln m/d ln V is −0.05. The net moment doesn't change.", "A slope of under 1 eV in the volume is within the method's error, so even its sign is unsure.", "The remaining notes are on the crystal's structure and ground state.", "The magnetic order is undecided, since the lowest states are too close to rank with confidence."]}, "run_times": {"this_property": ["r²SCAN+rVV10 relaxation in a fixed cell, 11 runs (63 atoms, 80 k-points, spin-polarised): from 86 s (1 step) to 6.8 min (9 steps) on 16 vCPUs (AMD EPYC), summing to 49 min.", "r²SCAN+rVV10 single point with band energies, 3 runs (63 atoms, 80 k-points, bands at 42 k-points, spin-polarised): 76 to 88 s each on 16 vCPUs (AMD EPYC), summing to 4.1 min.", "Together these used 14 vCPU-hours."]}}